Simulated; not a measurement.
{"formula": "CeCI", "space_group": "C2/m", "property": "band gap", "method": {"name": "HSE06, without phonons or spin–orbit coupling", "program": "dft", "known_error": "In our tests HSE06 left no gap in two magnets that are measured to have one of about 1 eV or more."}, "notes": ["The calculation keeps the crystal's symmetry, so it could miss a gap that needs orbitals or charges to order, or atoms to pair.", "The remaining notes are on the crystal's structure and ground state.", "r²SCAN leaves the 4f electron of trivalent Ce at the Fermi level, which can make an insulator a metal. A partly filled 4f shell has several states in r²SCAN, and a calculation can end in one that is up to 0.1 eV per atom above the lowest.", "r²SCAN+rVV10 can choose the wrong magnetic order, or give one to a crystal that really has none."], "values": {"band_gap_eV": 0.0, "sizes_of_the_largest_moments_within_atomic_spheres_μB": {"Ce": 0.94}}, "structure": {"cell": {"a": 7.534, "b": 3.981, "c": 10.671, "beta": 93.05}, "sites": [["Ce", "4i", 0.1469, 0, 0.1334], ["C", "4i", 0.4216, 0, 0.0266], ["I", "4i", 0.1686, 0, 0.6623]], "relaxed_in": "r²SCAN+rVV10", "starting_structure": "a calculated one from the Alexandria database"}, "ground_state": {"method": "r²SCAN+rVV10", "program": "dft", "energy_above_hull_meV_per_atom": 0, "band_gap_eV": 0.07, "band_gap_with_spin_orbit_eV": 0.06, "magnetic_order": "antiferromagnetic"}, "notes_on_the_results": {"notes": ["The remaining notes are on the crystal's structure and ground state.", "By an estimate, a mixture with Ce₃C₂I₃ (structure by analogy, space group C222_1), which is not calculated here, lies about 10 meV per atom below the lowest calculated mixture of competing phases. That is too little for an estimate to count, so the energy above the hull may be too low. The estimate rests on stored DFT results in the DFT code's r²SCAN+rVV10.", "One compound that might be among its lowest competing phases, Ce₁₂C₆I₁₇ (from the Materials Project, space group C2/c, with 70 atoms in its primitive cell), went uncalculated, so the energy above the hull may be too low."]}, "run_times": {"this_property": ["HSE06 single point with band energies (6 atoms, 54 k-points, bands at 14 k-points, spin-polarised): 5.9 min on 16 vCPUs (AMD EPYC).", "PBEsol+U single point, 3 runs (6 atoms, 24 k-points, spin-polarised): 35 s to 2.4 min each on 4 vCPUs (Intel Xeon), summing to 3.8 min.", "PBEsol+U search for the lowest filling of the orbitals (6 atoms, 24 k-points, spin-polarised, light settings): 36 s on 4 vCPUs (Intel Xeon).", "HSE06 single point with band energies, with its SCF unconverged, 2 runs (6 atoms, 54 k-points, bands at 14 k-points, spin-polarised): 33 s to 2.2 min each on 16 vCPUs.", "Together these used 2.6 vCPU-hours."]}}